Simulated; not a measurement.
{"formula": "C17H14O3", "space_group": "Cmc2_1", "property": "band gap", "method": {"name": "HSE06, without phonons or spin–orbit coupling, but for the values that name the coupling", "program": "dft", "known_error": ""}, "notes": ["Coordinates of k are in the reciprocal axes of the conventional cell."], "values": {"band_gap_eV": 3.66, "gap_type": "indirect, but nearly direct", "valence_top_at": "zone-boundary point k = (0.5, 0.5, 0)", "conduction_bottom_at": "zone-boundary point k = (1, 0, 0)", "least_direct_gap_eV": 3.69, "least_direct_gap_at": "zone-boundary point k = (1, 0, 0)", "band_gap_with_spin_orbit_eV": 3.66}, "structure": {"cell": {"a": 29.46, "b": 5.97, "c": 6.826}, "sites": [["C", "4a", 0, 0.0192, 0], ["C", "8b", 0.0401, 0.3402, 0.419], ["C", "8b", 0.0423, 0.1214, 0.4911], ["C", "8b", 0.0786, 0.471, 0.3938], ["C", "8b", 0.0849, 0.0383, 0.5394], ["C", "8b", 0.1206, 0.385, 0.4434], ["C", "8b", 0.1243, 0.1666, 0.5157], ["C", "8b", 0.1691, 0.0642, 0.5588], ["C", "8b", 0.2097, 0.2161, 0.5681], ["H", "4a", 0, 0.1257, 0.1297], ["H", "4a", 0, 0.1375, 0.8766], ["H", "8b", 0.0751, 0.3619, 0.8339], ["H", "8b", 0.0884, 0.1308, 0.0954], ["H", "8b", 0.1503, 0.4896, 0.4251], ["H", "8b", 0.203, 0.3633, 0.6585], ["H", "8b", 0.2177, 0.2758, 0.4205], ["H", "8b", 0.2388, 0.1249, 0.6242], ["O", "4a", 0, 0.4392, 0.3653], ["O", "8b", 0.1729, 0.1382, 0.0831]], "relaxed_in": "r²SCAN+rVV10", "starting_structure": "a measured one from the Crystallography Open Database"}, "ground_state": {"method": "r²SCAN+rVV10", "program": "dft", "energy_above_hull_meV_per_atom": 186, "band_gap_eV": 2.9, "magnetic_order": "none"}, "notes_on_the_results": {"notes": ["Spin–orbit coupling doesn't change the gap in r²SCAN on this structure, and so is taken not to change HSE06's.", "The remaining notes are on the crystal's structure and ground state.", "Its volume ends 8% smaller than in the measured structure from which it began. The calculation leaves out thermal and zero-point expansion."]}, "run_times": {"this_property": ["HSE06 single point with band energies (68 atoms, 36 k-points, bands at 3 k-points): 41 s on 32 vCPUs (AMD EPYC).", "r²SCAN single point, 2 runs (68 atoms): 8 s (20 k-points) and 22 s (80 k-points) on 16 vCPUs (AMD EPYC).", "r²SCAN single point with band energies, 2 runs (68 atoms, 20 k-points): 17 s (bands at 17 k-points) and 23 s (bands at 33 k-points) on 16 vCPUs (AMD EPYC).", "r²SCAN+SOC single point with band energies (68 atoms, 20 k-points, with a search for the band edges over many further k-points): 1.9 min on 16 vCPUs (AMD EPYC).", "Together these used 71 vCPU-minutes.", "Of these, the runs added for a study of the band edges with spin–orbit coupling (methods run: r²SCAN, r²SCAN+SOC) used 49 vCPU-minutes.", "A calculation may also rest on runs that weren't added for it."]}}